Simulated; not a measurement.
{"formula": "YMgIn", "space_group": "P-62m", "property": "pair of antisites", "of": {"defect": "In and Mg on each other's sites", "charge": 0}, "method": {"name": "r²SCAN supercell, relaxed in a fixed cell", "program": "dft", "known_error": "It wasn't checked against measurement; in our tests larger cells changed it by up to 0.52 eV, and may change it by more where the two atoms aren't neighbours or leave their sites."}, "notes": ["Two nearby atoms of unlike elements, from among In, Mg and Y, were exchanged in a supercell of 54 atoms that repeats every 9.3 Å, and all atoms were relaxed in the fixed cell.", "An element's sites are numbered in the order in which the structure lists them."], "structure": {"cell": {"a": 7.523, "c": 4.666}, "sites": [["Y", "3f", 0.4341, 0, 0], ["Mg", "3g", 0.7587, 0, 0.5], ["In", "1a", 0, 0, 0], ["In", "2d", "1/3", "2/3", 0.5]], "relaxed_in": "r²SCAN", "starting_structure": "a calculated one from the Materials Project"}, "values": {"energy_to_exchange_two_nearby_atoms_eV": 0.83}, "ground_state": {"method": "r²SCAN", "program": "dft", "energy_above_hull_meV_per_atom": 0, "magnetic_order": "none"}, "notes_on_the_results": {"notes": ["The cheapest pair is In1–Mg (2.96 Å), whose exchange takes 0.83 eV.", "The mean distance to the atoms that were nearest to each site goes from 3.06 to 3.06 Å with Mg on In1's site (3 Y, 1 In and 5 Mg, which end at 2.92 to 3.28 Å) and from 3.01 to 3.04 Å with In on Mg's site (3 Mg and 3 In, which end at 2.92 to 3.17 Å).", "A learned potential (PET-OMat) gave DFT its first guesses, and found no other low minimum by pushing the atoms around this pair, leaving aside any in which it goes back. Also relaxed: In2–Mg (2.92 Å), 0.46 eV higher. That comparison is only on the relaxation's coarser k-points. Further pairs were relaxed only with that potential, which puts Mg–Y (3.38 Å), Mg–Y (3.67 Å), In1–Y (3.27 Å) and In2–Y (3.23 Å) higher, though it can misrank them."]}, "run_times": {"this_property": ["The learned potential PET-OMat, relaxations of a supercell with an antisite pair (54 atoms, 6 defect positions): 21 s on 16 vCPUs (Intel Xeon).", "r²SCAN relaxation in a fixed cell, 3 runs (54 atoms, 12 k-points): from 28 s (3 steps) to 47 s (4 steps) on 16 vCPUs (AMD EPYC), summing to 1.8 min.", "r²SCAN single point, 2 runs (9 atoms): 10 s (72 k-points) and 30 s (1,050 k-points) on 4 vCPUs (AMD EPYC).", "r²SCAN single point (54 atoms, 175 k-points): 3.3 min on 16 vCPUs (AMD EPYC).", "Together these used 89 vCPU-minutes.", "Its runs, timed or not, include those on the perfect crystal."]}}